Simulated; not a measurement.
{"formula": "Ag7Au3Sb", "space_group": "P3m1", "property": "Mössbauer parameters", "of": {"nucleus": "197Au"}, "method": {"name": "r²SCAN", "program": "dft", "known_error": "Those of linear gold(I) were 11 to 38% too small, and those of square-planar gold(III) up to 1.9 mm/s off, most of all where the measured one is near zero."}, "notes": ["Spin–orbit coupling is left out, which can move the gradients at and beside Au and Sb. In our tests it moved some heavy elements' by next to nothing, and Bi's in Bi₂Se₃ by over half."], "structure": {"cell": {"a": 5.802, "c": 7.175}, "sites": [["Ag", "1a", 0, 0, 0], ["Ag", "3d", 0.5038, 0.4962, 0.007], ["Ag", "3d", 0.8323, 0.1677, 0.6661], ["Au", "3d", 0.1641, 0.8359, 0.3264], ["Sb", "1b", "1/3", "2/3", 0.6505]], "relaxed_in": "r²SCAN", "starting_structure": "a calculated one from the Alexandria database"}, "values": {"sites": {"Au": {"isomer_shift_mm_per_s": null, "quadrupole_splitting_mm_per_s": 1.4, "Vzz_1e21_V_per_m2": 12.2, "asymmetry": 0.74, "Vzz_axis": "at right angles to c"}}}, "ground_state": {"method": "r²SCAN", "program": "dft", "energy_above_hull_meV_per_atom": 117, "magnetic_order": "none"}, "notes_on_the_results": {"notes": ["The parameters are for atoms at rest. Velocities are for the γ ray of 77.3 keV. The splitting has the sign of eQVzz, for the ground level's tabulated quadrupole moment Q of +547 mb (Stone, IAEA, INDC(NDS)-0833, 2021).", "At Au the isomer shift comes out as +0.69 mm/s.", "By Löwdin's projections in the DFT code, Au's d orbitals hold 9.77 electrons, and dxy + dx²−y² − (dxz + dyz)/2 − dz² is −0.05, with z along the axis of Vzz. These counts move charge from anions to cations, so they compare only between sites with like neighbours, and to about 0.03 electron. A positive imbalance makes Vzz more positive, but uneven p orbitals, which aren't counted, often outweigh it.", "The isomer shift is against a source in Pt, from the density at the nucleus by a straight line that is fitted to the measured shifts of 12 sites. It misses those by nearly a fifth of their range, so the shift isn't given as a value."]}, "run_times": {"this_property": ["r²SCAN single point with electric field gradients (11 atoms, 972 k-points): 4.1 min on 4 vCPUs (Intel Xeon).", "r²SCAN single point with electric field gradients on a coarser k-mesh as a check (11 atoms, 525 k-points): 52 s on 4 vCPUs (Intel Xeon).", "r²SCAN single point (11 atoms, 525 k-points): 87 s on 4 vCPUs (Intel Xeon).", "Together these used 26 vCPU-minutes."]}}